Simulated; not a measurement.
{"material": "amorphous SiO₂", "defect": "Cu in place of Si", "method": "These results are calculated by density functional theory, in the hybrid HSE06 unless a key names another functional. The film is modelled by 6 periodic cells, with no surface, which were chosen from 12 for a low energy, a wide gap and few dangling bonds. First the learned potential PET-MAD-S 1.6 quenched them from the melt at about 80 K/ps, with springs to keep hot anions from pairing. r²SCAN then aged each by keeping whichever of over 100 local disturbances lowered it, and r²SCAN+rVV10 relaxed it to zero stress. Plain r²SCAN then relaxed its atoms once more. Each site is a random Si atom of a cell. The film only relaxes about the defect, and isn't melted or annealed with it, so an impurity that was there during growth may be bonded otherwise. Our plane-wave PAW DFT code relaxed each charge at fixed volume and spin, first in r²SCAN (500 eV) from distorted starts and from the neighbouring charges' structures, and then in HSE06 (450 eV) from the best of those, at the k-point (¼, ¼, ¼), with Γ too for the band edges. Spin–orbit coupling and zero-point motion are left out. Charged cells have Kumagai and Oba's correction, and vertical levels that of Gake et al., both in our own code, with the film's dielectric constants from perturbation theory in r²SCAN, at Γ in one to three of its cells.", "known_error": "In our tests, mostly on vacancies, H and main-group guests in oxides and nitrides, a site's thermodynamic level in HSE06 moved by 0.05 eV in VASP at the same structures (root mean square), by 0.2 in a cell four times as large, and by 0.2 with 60% more starts, which moved a mean of six sites by 0.1. Most hardly moved, and a few by 1 eV or more. Those starts moved HSE06's vertical levels by 0.4 eV, and formation energies in both HSE06 and r²SCAN by 0.2, apart from two sites in Si₃N₄. Where we compared them, HSE06's gaps of such cells lay from about 1.5 eV under measured ones (SiO₂ and AlN) to about 1 over (Nb₂O₅), so whether a level near an edge is in a real film's gap isn't settled.", "check_against_measurements": "In HSE06, eleven vertical levels in amorphous oxides were 0.9 eV from measured absorption, photoemission and detrapping energies (root mean square), which misses our bar of 0.6, though an absorption also has the attraction that these leave out. The error in a change was 1.2 eV, against 2.1 for predicting none. HSE06's thermodynamic levels in two silicate glasses failed against redox potentials in melts: under 80% of pairs were in order, and changes were worse than predicting none. A melt compensates each charge and these cells don't, and the errors follow the defect's charge, by about 1 eV for each unit.", "warnings": ["Some of these results are doubtful; see the notes after them."], "definitions": "A level is the Fermi level at which two relaxed charges are equal in energy, whatever barrier lies between them. A vertical level keeps the atoms of its first charge, and has no attraction between electron and hole. Each method's edges are its own highest filled and lowest empty levels of the same cell with nothing added. They can be tail states, and they and the film's own traps can lie on the miscoordinated atoms that a fast quench leaves. U is the level at which a charge gains an electron less that at which it loses one. It is given only at sites where every carrier is on or beside the defect, and the spin on the Cu changes in both steps with no bond between anions made or broken, so its mean needn't be the difference of the mean levels. A carrier counts as spread if under about half of it lies in a sphere of 15 atoms' volume. So small a cell can't hold a shallow, hydrogen-like state. A state with no unpaired electron is spin-restricted. Each method has its own state of each charge, which is the lowest that it found, except that one with a spread carrier has to be 0.7 eV lower to count, and one with a carrier trapped elsewhere 0.5 eV. Charges that weren't tried can be lower, as the film itself can trap further carriers. A bond is any contact within 0.45 Å of the covalent radii's sum that no third atom bridges at over 80°. Formation energies have the Fermi level at the method's own valence edge, and exchange atoms with fcc Cu and Si. They leave out what the glass itself gained, where undoing the defect shows a gain. If the Cu held all the change, its formal valence would be the charge plus 4. An atom's spin or share is that in its Voronoi cell.", "charges_tried": ["0", "−1", "−2"], "charges_left_out_as_too_large_for_the_cell": ["−3"], "site": "3 of 6", "place_angstrom": [6.44, 3.27, 5.12], "bonds_of_the_Si_that_was_there_in_r2scan": "O at 1.61, O at 1.61, O at 1.61, O at 1.62 Å", "the_host_cells_atoms_by_number_of_bonds_in_r2scan": {"O": {"2": 72}, "Si": {"4": 36}}, "structure_before_relaxing_made_from_the_r2scan_host": {"lattice_angstrom": [[11.573, 0.278, -0.173], [0.278, 11.647, -0.398], [-0.173, -0.398, 12.012]], "positions_angstrom": {"O1": [11.55, 1.8, 0.83], "O2": [6.22, 11.76, 7.34], "O3": [9.06, 4.94, 7.55], "O4": [9.46, 1.67, 4.5], "O5": [2.82, 9.29, 10.07], "O6": [7.83, 0.16, 9.58], "O7": [5.97, 9.45, 3.18], "O8": [5.04, 8.09, 9.3], "O9": [9.36, 8.62, 0.98], "O10": [10.92, 0.62, 6.37], "O11": [7.13, 5.08, 9.16], "O12": [0.29, 8.32, 0.13], "O13": [6.18, 2.17, 6.28], "O14": [11.46, 4.52, 8.47], "O15": [6.84, 6.25, 6.73], "O16": [9.42, 6.23, 2.07], "O17": [9.95, 2.42, 8.13], "O18": [7.97, 3.73, 5.26], "O19": [4.25, 6.67, 6.3], "O20": [4.4, 7.66, 2.12], "O21": [3.64, 11.32, 11.55], "O22": [7.16, 9.54, 8.37], "O23": [1.06, 10.72, 11.32], "O24": [9.03, 8.34, 3.58], "O25": [0.81, 1.28, 8.5], "O26": [10.84, 4.31, 1.14], "O27": [2.21, 3.88, 9.85], "O28": [11.27, 8.5, 5.04], "O29": [9.69, 3.98, 3.41], "O30": [7.28, 8.12, 10.61], "O31": [9.84, 0.25, 11.17], "O32": [7.1, 7.46, 2.0], "O33": [9.38, 9.54, 9.69], "O34": [6.67, 11.41, 4.75], "O35": [1.03, 6.26, 1.43], "O36": [5.77, 2.05, 1.22], "O37": [2.91, 9.65, 0.79], "O38": [0.55, 5.64, 10.83], "O39": [10.62, 11.47, 8.32], "O40": [3.7, 2.53, 2.79], "O41": [3.81, 9.52, 7.5], "O42": [4.88, 0.26, 3.14], "O43": [10.87, 10.9, 0.81], "O44": [11.3, 9.16, 2.58], "O45": [2.97, 0.24, 9.46], "O46": [2.83, 4.79, 7.46], "O47": [3.2, 2.32, 7.94], "O48": [2.83, 7.27, -0.07], "O49": [8.33, 0.5, 6.56], "O50": [5.54, 6.06, 10.92], "O51": [5.14, 8.74, -0.09], "O52": [2.07, 9.24, 5.57], "O53": [10.55, 3.68, 5.95], "O54": [6.18, 2.53, 3.71], "O55": [4.28, 10.4, 4.9], "O56": [2.76, 7.27, 8.41], "O57": [4.34, 1.89, 10.96], "O58": [8.51, 7.28, 8.47], "O59": [1.81, 7.33, 3.75], "O60": [1.57, 6.69, 6.22], "O61": [5.64, 11.17, 9.85], "O62": [9.91, 10.68, 4.3], "O63": [0.06, 3.0, 11.02], "O64": [4.72, 4.18, 9.17], "O65": [2.75, 4.99, 2.92], "O66": [5.87, 7.0, 4.3], "O67": [11.7, 5.56, 3.37], "O68": [1.82, 3.33, 1.11], "O69": [5.49, 4.56, 5.28], "O70": [2.43, 0.01, 6.89], "O71": [6.23, 3.59, 11.29], "O72": [4.28, 4.17, 0.85], "Si73": [10.28, 3.91, 7.55], "Si74": [9.55, 11.15, 9.48], "Si75": [2.54, 10.13, 11.44], "Si76": [1.23, 6.99, 0.02], "Si77": [10.85, 9.31, 1.02], "Si78": [2.36, 0.97, 8.18], "Si79": [3.82, 8.29, 0.74], "Si80": [5.73, 7.65, 10.69], "Si81": [1.28, 7.89, 5.18], "Si82": [9.57, 0.42, 5.51], "Si83": [10.37, 9.19, 3.91], "Si84": [8.11, 8.6, 9.3], "Si85": [7.85, 5.89, 7.96], "Si86": [3.59, 8.6, 8.82], "Si87": [5.63, 6.13, 5.65], "Si88": [6.75, 11.07, 8.69], "Si89": [8.7, 7.67, 2.13], "Si90": [5.91, 4.7, 10.13], "Si91": [0.65, 4.19, 10.08], "Si92": [2.87, 6.34, 7.09], "Si93": [5.47, 10.8, 3.89], "Si94": [10.89, 1.11, 7.92], "Si95": [5.82, 7.87, 2.92], "Si96": [3.24, 10.19, 6.12], "Si97": [6.72, 0.65, 6.44], "Si98": [4.03, 0.35, 10.66], "Si99": [0.32, 3.05, 0.6], "Si100": [9.45, 3.27, 4.8], "Si101": [10.43, 5.05, 2.49], "Si102": [5.29, 3.13, 0.09], "Si103": [1.47, 5.98, 2.95], "Si104": [3.26, 3.78, 8.63], "Si105": [3.12, 3.77, 1.92], "Si106": [5.14, 1.8, 2.71], "Si107": [11.2, 0.36, 0.21], "Cu108": [6.44, 3.27, 5.12]}}, "gap_in_hse06_ev": 7.48, "gap_in_r2scan_ev": 6.37, "levels": [{"charges": "0/−1", "above_valence_edge_in_hse06_ev": 2.1, "below_conduction_edge_in_hse06_ev": 5.38, "above_valence_edge_in_r2scan_ev": 1.73, "notes_on_hse06": ["Here the spin changes on the atoms beside the Cu, and hardly on the Cu itself."]}, {"charges": "−1/−2", "above_valence_edge_in_hse06_ev": 4.68, "below_conduction_edge_in_hse06_ev": 2.79, "above_valence_edge_in_r2scan_ev": 4.33}], "vertical_levels": [{"from_charge": "0", "to_charge": "−1", "above_valence_edge_in_hse06_ev": 2.97, "below_conduction_edge_in_hse06_ev": 4.51}, {"from_charge": "−1", "to_charge": "0", "above_valence_edge_in_hse06_ev": 1.27, "below_conduction_edge_in_hse06_ev": 6.21}, {"from_charge": "−1", "to_charge": "−2", "above_valence_edge_in_hse06_ev": 5.84, "below_conduction_edge_in_hse06_ev": 1.64}, {"from_charge": "−2", "to_charge": "−1", "above_valence_edge_in_hse06_ev": 3.58, "below_conduction_edge_in_hse06_ev": 3.9}], "states_in_hse06": [{"charge": "0", "unpaired_electrons": 3, "carriers": "on or beside the defect", "lowest_of_the_charges_tried_at_fermi_levels": "below 2.10 eV", "formation_energy_in_r2scan_ev": 10.63, "bonds_of_the_added_Cu": "O at 1.77, O at 1.77, O at 1.80, O at 1.80 Å", "atoms_with_most_spin": [{"atom": "Cu108", "spin": 1.14}, {"atom": "O18", "spin": 0.47, "from_the_added_atom_angstrom": 1.8, "bonds": "Si at 1.64, Cu at 1.80 Å"}, {"atom": "O13", "spin": 0.43, "from_the_added_atom_angstrom": 1.8, "bonds": "Si at 1.62, Cu at 1.80 Å"}, {"atom": "O54", "spin": 0.41, "from_the_added_atom_angstrom": 1.8, "bonds": "Si at 1.63, Cu at 1.77 Å"}], "other_minima": [{"uncorrected_energy_over_this_in_hse06_ev": 0.08, "unpaired_electrons": 1}, {"uncorrected_energy_over_this_in_hse06_ev": 0.17, "unpaired_electrons": 1}], "unpaired_electrons_tried_in_either_method": [1, 3], "starts": {"HSE06": 6, "r²SCAN": 14}, "largest_force_ev_per_angstrom": 0.014, "relaxed_positions_of_atoms_that_moved_over_0.15_angstrom": {"O13": [5.96, 2.05, 6.29], "O18": [8.08, 3.58, 5.63], "O26": [10.81, 4.19, 1.3], "O29": [9.55, 4.16, 3.58], "O40": [3.85, 2.64, 2.92], "O54": [6.47, 2.43, 3.53], "O63": [0.14, 3.04, 11.17], "O66": [5.88, 7.2, 4.37], "O68": [1.81, 3.24, 1.32], "O69": [5.35, 4.73, 5.1]}}, {"charge": "−1", "unpaired_electrons": 2, "carriers": "on or beside the defect", "lowest_of_the_charges_tried_at_fermi_levels": "above 2.10 eV and below 4.68 eV", "formation_energy_in_r2scan_ev": 12.36, "correction_included_in_hse06_ev": 0.39, "bonds_of_the_added_Cu": "O at 1.80, O at 1.81, O at 1.82, O at 1.83 Å", "atoms_with_most_spin": [{"atom": "Cu108", "spin": 1.11}, {"atom": "O13", "spin": 0.25, "from_the_added_atom_angstrom": 1.8, "bonds": "Si at 1.59, Cu at 1.80 Å"}, {"atom": "O18", "spin": 0.24, "from_the_added_atom_angstrom": 1.8, "bonds": "Si at 1.59, Cu at 1.83 Å"}, {"atom": "O54", "spin": 0.18, "from_the_added_atom_angstrom": 1.8, "bonds": "Si at 1.59, Cu at 1.82 Å"}], "other_minima": [{"uncorrected_energy_over_this_in_hse06_ev": 0.08, "unpaired_electrons": 0}], "unpaired_electrons_tried_in_either_method": [0, 2], "starts": {"HSE06": 2, "r²SCAN": 20}, "largest_force_ev_per_angstrom": 0.018, "relaxed_positions_of_atoms_that_moved_over_0.15_angstrom": {"O7": [5.92, 9.52, 2.96], "O13": [5.92, 1.97, 6.2], "O18": [8.04, 3.61, 5.64], "O19": [4.3, 6.83, 6.42], "O26": [10.84, 4.19, 1.31], "O29": [9.57, 4.14, 3.59], "O34": [6.73, 11.22, 4.71], "O40": [3.94, 2.67, 2.94], "O54": [6.57, 2.31, 3.53], "O63": [0.19, 3.02, 11.19], "O66": [5.87, 7.33, 4.42], "O68": [1.84, 3.2, 1.37], "O69": [5.4, 4.85, 5.09], "Si87": [5.65, 6.29, 5.66], "Si99": [0.37, 3.01, 0.75], "Si106": [5.31, 1.8, 2.71]}}, {"charge": "−2", "unpaired_electrons": 1, "carriers": "on or beside the defect", "lowest_of_the_charges_tried_at_fermi_levels": "above 4.68 eV", "formation_energy_in_r2scan_ev": 16.68, "correction_included_in_hse06_ev": 1.64, "bonds_of_the_added_Cu": "O at 1.86, O at 1.87, O at 1.92, O at 1.94 Å", "atoms_with_most_spin": [{"atom": "Cu108", "spin": 0.81}], "unpaired_electrons_tried_in_either_method": [1], "starts": {"HSE06": 1, "r²SCAN": 20}, "largest_force_ev_per_angstrom": 0.031, "relaxed_positions_of_atoms_that_moved_over_0.15_angstrom": {"O1": [11.38, 1.81, 0.83], "O3": [9.06, 4.86, 7.68], "O4": [9.26, 1.73, 4.74], "O7": [6.09, 9.59, 3.09], "O9": [9.42, 8.44, 0.99], "O13": [6.77, 2.18, 6.58], "O16": [9.33, 6.11, 2.28], "O18": [8.18, 4.24, 5.19], "O19": [4.25, 6.86, 6.41], "O29": [10.01, 3.7, 3.41], "O34": [6.61, 11.55, 4.71], "O42": [4.7, 0.21, 3.08], "O49": [8.38, 0.03, 6.57], "O54": [6.17, 2.34, 3.69], "O62": [10.07, 10.78, 4.12], "O66": [5.89, 7.37, 4.46], "O69": [5.24, 4.87, 4.99], "Si95": [5.86, 8.0, 2.99], "Cu108": [6.42, 3.43, 5.25]}}], "notes_on_the_results": {"warnings": ["HSE06 often shares a hole between two O in silica, as at five of our six sites of Al there, where spin resonance finds it on one."]}}